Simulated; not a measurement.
{"formula": "CoB", "space_group": "Pnma", "property": "relaxed structure and ground state", "method": {"name": "vdW-DF2", "program": "VASP 6.6.1", "in_general": "The crystal is relaxed with density functional theory in VASP, a plane-wave PAW code, using vdW-DF2, a nonlocal van der Waals functional, with spin. DFT starts from a learned potential's guess (PET-MAD or PET-OMat) where that lies near the starting structure, and from the starting structure too where the guess goes far. A few collinear magnetic orders are tried wherever a moment survives, and the relaxation keeps the starting symmetry unless such an order lowers it. All this is at 0 K, for perfectly ordered crystals, without zero-point energy, spin–orbit coupling or a Hubbard U. VASP gives the energies, forces and stresses, and our own optimiser moves the atoms and the cell, with the stress corrected for the finite cutoff."}, "values": {"volume_Å3_per_atom": 8.16, "density_g_per_cm3": 7.1, "formation_energy_eV_per_atom": -0.18, "band_gap_eV": 0.0, "magnetic_order": "none"}, "structure": {"cell": {"a": 5.352, "b": 3.08, "c": 3.959}, "sites": [["Co", "4c", 0.1772, 0.25, 0.1229], ["B", "4c", 0.0303, 0.25, 0.6183]], "relaxed_in": "vdW-DF2", "starting_structure": "a measured one from the Crystallography Open Database", "before_relaxation": {"space_group": "Pnma", "cell": {"a": 5.243, "b": 3.037, "c": 3.948}, "sites": [["Co", "4c", 0.18, 0.25, 0.125], ["B", "4c", 0.037, 0.25, 0.64]]}}, "measured": ["Measured at an unlisted temperature: a = 5.243 Å, b = 3.037 Å and c = 3.948 Å (Wyckoff, Crystal Structures, volume 1, 1963; COD 9008945). The relaxed volume is 3.8% larger. In the measured cell, the relaxed fractional coordinates put every atom within 0.10 Å of its measured place. One B atom's 2 nearest B in the measured crystal lie at a mean of 1.92 Å, and in the relaxed one the same atoms lie at a mean of 1.83 Å. Either the calculation or the measurement may be at fault, since published coordinates are often much less sure than the cell."], "notes_on_the_results": {"notes": ["Relaxed CoB: space group Pnma, 8 atoms in the primitive cell, 8.16 Å³ per atom, 7.10 g/cm³", "Neighbours: Co has 7 B at 2.11 to 2.20 Å and 6 Co at 2.63 Å. B has 2 B at 1.83 Å (114° apart) and 7 Co at 2.11 to 2.20 Å.", "Formation energy: −0.180 eV per atom, from ferromagnetic hcp Co (space group P6_3/mmc) and α-rhombohedral B (space group R-3m).", "Magnetism: no moments. No lower state came from starting with parallel or opposed spins.", "Band gap (vdW-DF2): none, as the valence and conduction bands overlap, by at least 0.22 eV. The density of states at the Fermi level, averaged over about 0.1 eV, is 0.26 per eV per atom."]}, "run_times": {"this_calculation": ["VASP, vdW-DF2 single point, 9 runs (8 atoms): from 40 s to 83 s (both of those: 350 k-points, spin-polarised, light settings) on 16 vCPUs, summing to 8.2 min.", "VASP, vdW-DF2 single point, 2 runs (16 atoms, 192 k-points, spin-polarised, light settings): 2.2 min each on 32 vCPUs (AMD EPYC).", "The learned potential PET-OMat, finite-difference Hessian to precondition DFT's relaxation (8 atoms): 5 s on 4 vCPUs (AMD EPYC).", "VASP, vdW-DF2 relaxation (8 atoms, 280 k-points, 4 steps): 2.0 min on 16 vCPUs (AMD EPYC).", "VASP, vdW-DF2 single point with band energies (8 atoms, 630 k-points, bands at 1,256 k-points): 3.6 min on 16 vCPUs (AMD EPYC).", "Together these used 6.0 vCPU-hours."]}}